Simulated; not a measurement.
{"formula": "CuInHfS3", "space_group": "Cmcm", "property": "band gap under pressure", "method": {"name": "r²SCAN, from cells of slightly less and more volume with the shape and atoms relaxed, at 0 K", "program": "dft", "known_error": "In our tests of r²SCAN on nine mostly stiff crystals without moments, the gap's dE/d ln V was on average 1.0 eV from the measured one and its dE/dP 7 meV per GPa, though a soft crystal's error per GPa can be many times that."}, "notes": ["The slopes leave out spin–orbit coupling, which can change them.", "The remaining notes are on the crystal's structure and ground state.", "r²SCAN puts Cu's and Ag's filled d levels too high, so such a compound's gap is typically 0.6 to 1.1 eV too narrow, and can close."], "caution": "Some of these results are doubtful; see the notes after them.", "structure": {"cell": {"a": 3.681, "b": 14.044, "c": 9.741}, "sites": [["Cu", "4c", 0, 0.4585, 0.25], ["In", "4c", 0, 0.7368, 0.25], ["Hf", "4a", 0, 0, 0], ["S", "4c", 0, 0.0606, 0.25], ["S", "8f", 0, 0.377, 0.0483]], "relaxed_in": "r²SCAN", "starting_structure": "a calculated one from the Alexandria database"}, "values": {"gap_slope_with_pressure_meV_per_GPa": null, "gap_slope_with_log_volume_eV": null, "least_direct_gap_slope_with_log_volume_eV": 5.53, "hydrostatic_bulk_modulus_GPa": 39.6}, "ground_state": {"method": "r²SCAN", "program": "dft", "energy_above_hull_meV_per_atom": 41, "band_gap_eV": 0.99, "band_gap_with_spin_orbit_eV": 0.98, "magnetic_order": "none"}, "notes_on_the_results": {"notes": ["With 2% less and more volume (steps of 0.02 in ln V), and the shape and atoms relaxed, the pressure changes by +0.84 and −0.74 GPa, which is a bulk modulus of 39.6 GPa. Each 1% of volume changes a by 0.20%, b by 0.61% and c by 0.19%.", "The r²SCAN gap changes by −115 meV when squeezed and by +82 meV when stretched. Those make no single slope, as the top of the valence bands moves to another k-point when stretched. The squeezed side alone gives a dE/d ln V of 5.76 eV and the stretched side 4.08, and neither counts as a result.", "The least direct gap changes by −115 meV when squeezed and by +106 meV when stretched, so its dE/d ln V is 5.53 eV and its dE/dP is −139.7 meV per GPa."]}, "run_times": {"this_property": ["r²SCAN relaxation in a fixed cell, 6 runs (12 atoms, 160 k-points): from 9 s (1 step) to 16 s (4 steps) on 16 vCPUs (AMD EPYC), summing to 81 s.", "r²SCAN single point with band energies, 3 runs (12 atoms): from 16 s (48 k-points, bands at 26 k-points) to 19 s (120 k-points, bands at 26 k-points) on 4 vCPUs (AMD EPYC), summing to 54 s.", "Together these used 25 vCPU-minutes."]}}